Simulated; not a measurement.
{"formula": "ZrVO4", "space_group": "P2/c", "property": "surface energy and band edges", "of": {"face": "(1 1 -1)", "termination": "O, with 2 O at 0.15 Å beneath it as cut"}, "method": {"name": "r²SCAN+U (U = 1 eV on V) on a slab, with HSE06 for the band edges that are marked so", "program": "dft", "known_error": "Magnets with a gap are untested, and on ten faces of other crystals ionisation energies were on average 0.8 eV too low in r²SCAN and 0.4 eV off in HSE06, and up to 1.7 and 1.1 too low. No slab in those tests had a U."}, "notes": ["The slab was started in the crystal's magnetic order, and no other was tried at the face.", "The band edges are the crystal's own, and leave out the face's states in the gap.", "The moments are sizes, for each element's outermost atoms, however deep those lie. Each is within a sphere whose radius is about 0.4 of its atom's shortest bond, so a change in that bond at the face changes the value by that alone.", "The cut breaks 9.6 Zr–O (2.18 to 2.21 Å) and 4.8 V–O (1.90 Å) bonds per nm², for the two new faces together.", "The slab is bare and stoichiometric. A learned potential (PET-OMat) chose its cut and starting positions, from which r²SCAN+U relaxed it, with its middle held. A reconstruction may have been missed.", "The remaining notes are on the crystal's structure and ground state.", "r²SCAN+U can choose the wrong magnetic order, or give one to a crystal that really has none.", "A U can give moments to a compound with one d electron that really has none, as it does the metal SrVO₃, and VO₂, whose ions really pair."], "caution": "Some of these results are doubtful; see the notes after them.", "values": {"surface_energy_J_per_m2": 1.02, "ionisation_energy_eV": 6.03, "electron_affinity_eV": 4.67, "ionisation_energy_hse06_eV": 7.12, "electron_affinity_hse06_eV": 4.19, "gap_at_face_eV": 1.26, "filled_surface_states_above_valence_top_eV": 0.11, "tensile_surface_stress_averaged_over_directions_N_per_m": 3.2, "outer_atoms_move_out_from_slab_middle_A": {"O": 0.07}, "moment_within_spheres_of_topmost_atoms_μB": {"V": 0.74}, "their_moment_within_spheres_in_the_crystal_μB": {"V": 0.77}}, "structure": {"cell": {"a": 4.865, "b": 5.153, "c": 5.022, "beta": 97}, "sites": [["Zr", "2e", 0, 0.2387, 0.25], ["V", "2f", 0.5, 0.6963, 0.25], ["O", "4g", 0.2377, 0.0811, 0.5958], ["O", "4g", 0.2548, 0.4345, 0.9836]], "relaxed_in": "r²SCAN+U (U = 1 eV on V)", "starting_structure": "a calculated one from the Alexandria database", "slab": {"atoms": 144, "thickness_A": 18.0, "surface_cell": {"a": 7.2, "b": 11.6, "gamma": 85.0}}}, "ground_state": {"method": "r²SCAN+U", "program": "dft", "energy_above_hull_meV_per_atom": 5, "magnetic_order": "antiferromagnetic"}, "notes_on_the_results": {"notes": ["In HSE06 the crystal and the slab may have their open shells in different states, so its band edges are less sure.", "In the slab's middle, the orbitals that have a U started from the crystal's own filling. Near its faces they went on from a thinner slab's, which had started from that too. The free atoms were slightly shaken. Some or all of the outer V ions ended in another filling than the crystal's. The outer ions' other fillings weren't searched, and one may lie lower."]}, "run_times": {"this_property": ["The learned potential PET-OMat, first guess at the structure, which DFT may not use (24 atoms): 11 s on 4 vCPUs (AMD EPYC).", "The learned potential PET-OMat, screening and relaxations of candidate slabs, 4 runs: from 75 s (at most 96 atoms, 1 face) to 7.1 min (at most 96 atoms, 10 faces) on 16 vCPUs, summing to 13 min.", "r²SCAN+U relaxation in a fixed cell, 9 runs (spin-polarised): from 34 s (24 atoms, 48 k-points, 6 steps) to 6.9 min (144 atoms, 6 k-points, cell with vacuum, 7 steps) on 16 vCPUs, summing to 35 min.", "r²SCAN+U single point, 12 runs (spin-polarised): from 11 s (24 atoms, 60 k-points) to 4.2 min (120 atoms, 12 k-points, cell with vacuum) on 16 vCPUs (AMD EPYC), summing to 15 min.", "r²SCAN+U single point with band energies, 3 runs (spin-polarised, cell with vacuum): from 4.0 min (72 atoms, 12 k-points, bands at 22 k-points) to 12 min (144 atoms, 6 k-points, bands at 17 k-points) on 16 vCPUs, summing to 25 min.", "r²SCAN+U single point with band energies (24 atoms, 36 k-points, bands at 1 k-point, spin-polarised): 27 s on 4 vCPUs (AMD EPYC).", "HSE06 single point with band energies (24 atoms, 36 k-points, bands at 3 k-points, spin-polarised): 66 s on 16 vCPUs (AMD EPYC).", "HSE06 single point (48 atoms, 6 k-points, spin-polarised, cell with vacuum): 43 min on 16 vCPUs (AMD EPYC).", "HSE06 single point (96 atoms, 4 k-points, spin-polarised, cell with vacuum): 97 min on 32 vCPUs (AMD EPYC).", "HSE06 single point, unfinished (72 atoms, 6 k-points, spin-polarised, cell with vacuum): 15 h on 16 vCPUs (AMD EPYC).", "Together these used 327 vCPU-hours.", "These runs were for 3 cuts of its faces together."]}}